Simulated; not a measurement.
{"formula": "Rb3MgMn2F9", "space_group": "P-3m1", "property": "relaxed structure and formation energy", "method": {"name": "r²SCAN+U (U = 1.7 eV on Mn)", "program": "dft", "known_error": "On oxides and halides with a U in our tests, it missed measured formation enthalpies by 0.03 eV per atom and volumes by 1% on average. Its competing phases and elements may have used any of our builds. Put on one zero, their energies agreed within 0.13 meV per atom in nine of ten, but about one magnetic run in fifty ended in another state."}, "notes": ["A learned potential took the relaxation's first steps, and DFT finished it. No distortion of lower symmetry was looked for, except any that an order of spins or orbitals brings, so the crystal may be unstable against one.", "The hull is built from a list of measured and predicted phases of these elements, in the same method. Most of those were relaxed by a learned potential and then loosely by DFT, which in a few left the potential's cell as it was.", "The energies of the metals with a U, and of O₂, F₂ and Cl₂, each have a shift that is fitted to measured formation enthalpies.", "In our tests on fluorides of Cr and Co, the method favoured the metal's higher valence by about 0.2 eV per metal atom, which bears on the energy above the hull.", "A label such as Rb1 counts that element's sites, in the structure's order.", "The formation energy is relative to bcc Rb, hcp Mg, Mn's fitted energy and F₂'s fitted energy.", "Our list of phases has no other structure of this formula, so none was compared.", "In our tests on five chlorides and bromides, the gap in r²SCAN with a U was up to 1.5 eV too narrow. We have tested no fluoride, whose gap may be several eV too narrow.", "r²SCAN+U can choose the wrong magnetic order, or give one to a crystal that really has none."], "structure": {"cell": {"a": 5.906, "c": 7.241}, "sites": [["Rb", "1a", 0, 0, 0], ["Rb", "2d", "1/3", "2/3", 0.332], ["Mg", "1b", 0, 0, 0.5], ["Mn", "2d", "1/3", "2/3", 0.825], ["F", "3e", 0.5, 0, 0], ["F", "6i", 0.1611, 0.8389, 0.6593]], "relaxed_in": "r²SCAN+U (U = 1.7 eV on Mn)", "before_relaxation": {"source": "a calculated one from the Alexandria database", "space_group": "P-3m1", "cell": {"a": 6, "c": 7.355}, "sites": [["Rb", "1a", 0, 0, 0], ["Rb", "2d", "1/3", "2/3", 0.3318], ["Mg", "1b", 0, 0, 0.5], ["Mn", "2d", "1/3", "2/3", 0.8256], ["F", "3e", 0.5, 0, 0], ["F", "6i", 0.1614, 0.8386, 0.6595]]}}, "values": {"formation_energy_eV_per_atom": -3.215, "energy_above_hull_meV_per_atom": 0, "band_gap_eV": 4.87, "gap_is_direct": false, "least_direct_gap_eV": 4.88, "density_g_per_cm3": 4.26, "volume_Å3_per_atom": 14.58, "magnetic_order": "antiferromagnetic", "kind_of_order_is_decided_in_this_method": true, "net_moment_μB_per_formula_unit": 0.0, "dimensions_of_bonding": 3, "is_polar": false, "nearest_neighbours_Å": {"Mg–F": 2.01, "Mn–F": 2.12, "Rb–F": 2.95}, "neighbours": {"Rb1": "12 F (6 at 2.95 and 6 at 2.97 Å) [RbF₁₂ cuboctahedron]", "Rb2": "12 F at 2.95 Å [RbF₁₂ cuboctahedron]", "Mg": "6 F at 2.01 Å [MgF₆ octahedron]", "Mn": "6 F (3 at 2.12 and 3 at 2.13 Å) [MnF₆ octahedron]", "F1": "2 Mn at 2.12 Å (180° apart) and 4 Rb at 2.95 Å", "F2": "1 Mg at 2.01 Å, 1 Mn at 2.13 Å and 4 Rb (3 at 2.95 and 1 at 2.97 Å)"}, "shortest_distances_of_other_pairs_Å": {"Rb–Mn": 3.57, "Rb–Mg": 3.62}, "lowest_mixture_of_other_formulas": [{"formula": "Rb2MgMnF6", "space_group": "Fm-3m", "share_of_atoms": 0.667, "formation_energy_eV_per_atom": -3.301, "structure_is_from": "Alexandria"}, {"formula": "RbMnF3", "space_group": "Pm-3m", "share_of_atoms": 0.333, "formation_energy_eV_per_atom": -3.043, "structure_is_from": "the Materials Project"}], "energy_above_that_mixture_meV_per_atom": 0}, "notes_on_the_results": {"notes": ["Through its 6 F, Mg shares corners with 6 Mn. Through its 6 F, Mn shares corners with 3 Mg and 3 Mn (Mn–F–Mn 180°). That count leaves out Rb.", "The relaxed crystal is itself among the listed phases, one from Alexandria.", "Occupations of the d shells' natural orbitals, out of 1 for each spin, with U = 1.7 eV on Mn: Mn, majority 1.00 × 3, 0.99 × 2 and minority 0.07 × 2, 0.03 × 3.", "The band gap is indirect, from A to Γ. The least direct gap lies at Γ."]}, "run_times": {"relaxation_and_ground_state": ["The learned potential PET-OMat, first guess at the structure, which DFT may not use (15 atoms): 9 s on 4 vCPUs (AMD EPYC).", "r²SCAN+U single point, 8 runs (spin-polarised): from 9 s (15 atoms, 4×4×4 k-mesh) to 31 s (30 atoms, 24 k-points, light settings) on 4 vCPUs, summing to 2.8 min.", "r²SCAN+U single point, 4 runs (spin-polarised): from 5 s (30 atoms, 24 k-points, light settings) to 18 s (15 atoms, 240 k-points) on 16 vCPUs, summing to 37 s.", "r²SCAN+U relaxation (15 atoms, 4×4×4 k-mesh, spin-polarised, 5 steps): 7 s on 16 vCPUs (AMD EPYC).", "r²SCAN+U single point with band energies, 2 runs (15 atoms, 240 k-points, spin-polarised): 21 s (bands at 13 k-points) and 41 s (bands at 39 k-points) on 16 vCPUs (Intel Xeon).", "Together these used 40 vCPU-minutes."]}}